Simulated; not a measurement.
{"formula": "La6O8Se", "space_group": "R-3", "property": "phonon spectrum", "method": {"name": "harmonic phonons by finite displacements in r²SCAN", "program": "The DFT code for the forces and phonopy 4.13 for the interpolation, with our own scripts for the force constants and sums", "known_error": "In our tests of r²SCAN on insulators without moments, the highest optical frequency at Γ, without any longitudinal shift, was typically 1.3% from the measured one (91 crystals) and the entropy at 298 K 1.2% (62), with nine in ten within about 6 and 4%, but one soft polar mode was 30% too low."}, "notes": ["The force constants are from frozen waves at 4 distinct wavevectors, on a superlattice that is at least 13 Å across.", "The LO–TO splitting is from Born charges and ε∞ found by perturbation theory with r²SCAN.", "The optical frequencies at Γ are without the shift of the longitudinal modes.", "The sums over the modes are given whether or not the crystal survives to each temperature, and leave out anharmonicity and thermal expansion.", "An instability between the calculated wavevectors could be missed, as could a weak one to a uniform strain.", "The Debye temperature is that of a Debye spectrum with the same mean frequency, and can lie far from the usual one, which rests on the sound waves.", "The dispersion's lines are in the reciprocal axes of the conventional cell, and run from Γ up to the wave that doubles the primitive cell. A point with * is interpolated, which is least sure for the lowest branches, and can make a real mode imaginary. At ζ = 0 the longitudinal modes have their shift for that direction.", "Wavevectors q are in the reciprocal axes of the conventional cell.", "The remaining notes are on the crystal's structure and ground state.", "The gap in r²SCAN is typically 20 to 30% too narrow, by our tests."], "structure": {"cell": {"a": 6.942, "c": 19.71}, "sites": [["La", "18f", 0.0095, 0.3195, 0.2445], ["O", "6c", 0, 0, 0.3167], ["O", "18f", 0.0057, 0.3471, 0.7885], ["Se", "3a", 0, 0, 0]], "relaxed_in": "r²SCAN", "starting_structure": "a calculated one from the Alexandria database"}, "values": {"has_imaginary_modes": false, "highest_frequency_cm-1": 524, "optical_frequencies_at_gamma_cm-1": [86, 89, 89, 90, 90, 95, 104, 104, 140, 140, 159, 159, 162, 163, 175, 175, 181, 189, 197, 221, 221, 232, 232, 237, 242, 274, 274, 291, 309, 309, 320, 320, 361, 361, 369, 392, 396, 430, 470, 470, 474, 474], "highest_longitudinal_frequency_at_gamma_cm-1": 523, "frequencies_at_zone_boundary_cm-1": {"q = (0, 0, 3/2)": [20, 39, 39, 83, 83, 92, 92, 93, 93, 115, 117, 147, 156, 156, 167, 170, 170, 174, 182, 182, 188, 203, 203, 224, 224, 224, 243, 286, 286, 290, 306, 306, 323, 323, 326, 361, 361, 367, 394, 404, 462, 462, 479, 479, 524], "q = (1/2, 0, 1/2)": [37, 63, 68, 70, 75, 86, 97, 101, 104, 111, 118, 126, 135, 138, 146, 160, 168, 183, 188, 191, 195, 205, 208, 217, 218, 228, 229, 252, 279, 297, 305, 308, 320, 321, 346, 347, 359, 368, 382, 454, 457, 470, 482, 492, 507], "q = (0, 1/2, 1)": [49, 55, 73, 75, 85, 88, 97, 99, 108, 108, 110, 118, 124, 151, 160, 164, 167, 176, 185, 189, 192, 194, 204, 206, 210, 213, 238, 257, 284, 293, 305, 308, 327, 329, 334, 355, 360, 361, 381, 453, 460, 468, 483, 490, 512]}, "dispersion_cm-1": {"(ζ, 0, 0)": {"ζ = 0": [0, 0, 0, 86, 89, 90, 90, 91, 95, 104, 104, 140, 159, 159, 161, 162, 163, 175, 181, 186, 189, 197, 221, 232, 232, 237, 242, 246, 274, 283, 291, 309, 309, 320, 361, 361, 369, 392, 396, 430, 463, 470, 474, 474, 513], "ζ = 3/4*": [28, 41, 59, 76, 83, 91, 92, 97, 108, 112, 120, 123, 139, 149, 161, 165, 174, 183, 186, 187, 190, 197, 207, 217, 223, 228, 230, 249, 278, 290, 299, 307, 322, 330, 342, 357, 362, 369, 392, 435, 460, 473, 477, 487, 511], "ζ = 3/2": [49, 55, 73, 75, 85, 88, 97, 99, 108, 108, 110, 118, 124, 151, 160, 164, 167, 176, 185, 189, 192, 194, 204, 206, 210, 213, 238, 257, 284, 293, 305, 308, 327, 329, 334, 355, 360, 361, 381, 453, 460, 468, 483, 490, 512]}, "(ζ, ζ, 0)": {"ζ = 0": [0, 0, 0, 86, 89, 90, 90, 91, 95, 104, 104, 140, 159, 159, 161, 162, 163, 175, 181, 186, 189, 197, 221, 232, 232, 237, 242, 246, 274, 283, 291, 309, 309, 320, 361, 361, 369, 392, 396, 430, 463, 470, 474, 474, 513], "ζ = 1/3*": [49, 54, 66, 75, 76, 89, 91, 99, 103, 108, 114, 121, 130, 147, 157, 165, 172, 181, 183, 188, 198, 200, 203, 207, 213, 222, 232, 263, 274, 296, 302, 311, 319, 335, 343, 350, 359, 363, 378, 449, 454, 470, 487, 492, 509], "ζ = 1/2": [49, 55, 73, 75, 85, 88, 97, 99, 108, 108, 110, 118, 124, 151, 160, 164, 167, 176, 185, 189, 192, 194, 204, 206, 210, 213, 238, 257, 284, 293, 305, 308, 327, 329, 334, 355, 360, 361, 381, 453, 460, 468, 483, 490, 512]}, "(0, 0, ζ)": {"ζ = 0": [0, 0, 0, 89, 89, 90, 90, 95, 104, 104, 112, 140, 140, 159, 159, 162, 163, 175, 175, 181, 190, 221, 221, 232, 232, 237, 241, 274, 274, 291, 309, 309, 319, 320, 320, 361, 361, 369, 396, 403, 470, 470, 474, 474, 523], "ζ = 3/4*": [29, 30, 30, 80, 80, 87, 90, 90, 105, 105, 125, 142, 142, 157, 166, 170, 170, 174, 178, 178, 190, 209, 209, 229, 230, 230, 243, 279, 279, 290, 309, 309, 322, 322, 323, 361, 361, 368, 395, 404, 466, 466, 476, 476, 523], "ζ = 3/2": [20, 39, 39, 83, 83, 92, 92, 93, 93, 115, 117, 147, 156, 156, 167, 170, 170, 174, 182, 182, 188, 203, 203, 224, 224, 224, 243, 286, 286, 290, 306, 306, 323, 323, 326, 361, 361, 367, 394, 404, 462, 462, 479, 479, 524]}}, "density_of_states": {"bin_width_cm-1": 40, "percent_of_modes": [2, 8, 15, 9, 15, 12, 4, 9, 9, 6, 1, 7, 6, 0]}, "mean_frequency_cm-1": 236, "mean_frequency_by_element_cm-1": {"La": 135, "O": 320, "Se": 166}, "debye_temperature_of_the_mean_frequency_K": 452, "widest_gap_cm-1": 7, "branch_groups": [{"branches": 44, "range_cm-1": [0, 495], "kinetic_energy_percent": {"O": 52, "La": 41}}, {"branches": 1, "range_cm-1": [502, 524], "kinetic_energy_percent": {"O": 92}}], "zero_point_energy_meV_per_atom": 43.8, "vibrational_free_energy_meV_per_atom": {"50 K": 43, "100 K": 40, "200 K": 25, "298 K": 1, "600 K": -115, "1000 K": -326}, "vibrational_entropy_J_per_K_mol_atoms": {"50 K": 2.9, "100 K": 8.8, "200 K": 19.8, "298 K": 28.0, "600 K": 44.3, "1000 K": 56.7}, "isochoric_heat_capacity_J_per_K_mol_atoms": {"50 K": 5.4, "100 K": 12.1, "200 K": 19.2, "298 K": 21.9, "600 K": 24.1, "1000 K": 24.6}, "isochoric_specific_heat_at_298_K_J_per_g_K": 0.316, "mean_on_site_force_constant_N_per_m": {"La": 192, "O": 109, "Se": 142}, "rms_displacement_along_one_axis_at_298_K_Å": {"La": 0.085, "O": 0.113, "Se": 0.078}, "rms_displacement_along_one_axis_at_0_K_Å": {"La": 0.035, "O": 0.064, "Se": 0.038}, "rms_displacement_by_axis_at_298_K_Å": {"La": {"c": 0.091, "perpendicular to c": 0.082}, "O": {"c": 0.128, "perpendicular to c": 0.104}, "Se": {"c": 0.075, "perpendicular to c": 0.079}}}, "ground_state": {"method": "r²SCAN", "program": "dft", "energy_above_hull_meV_per_atom": 78, "magnetic_order": "none"}, "notes_on_the_results": {"notes": ["The zone's boundary is listed only where a wave doubles the cell. The softest mode there has 73% of its kinetic energy on La and 27% on O. O moves furthest."]}, "run_times": {"this_property": ["r²SCAN single point, 17 runs (15 atoms, 4×4×4 k-mesh): 17 to 49 s each on 4 vCPUs, summing to 9.4 min.", "r²SCAN single point, 56 runs (30 atoms, 32 k-points): 11 to 44 s each on 16 vCPUs, summing to 21 min.", "r²SCAN DFPT permittivity and Born charges with their ground state (15 atoms, 50 k-points, further k-points of its own for the field's response): 8 s on 16 vCPUs (AMD EPYC).", "phonopy, phonon spectrum and thermal properties from given force constants (15 atoms): 6 s on 4 vCPUs (AMD EPYC).", "phonopy, phonon density of states from given force constants (15 atoms): 4 s on 4 vCPUs (AMD EPYC).", "phonopy, phonon dispersion from given force constants (15 atoms): 2 s on 4 vCPUs (AMD EPYC).", "Together these used 6.4 vCPU-hours."]}}